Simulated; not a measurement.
{"formula": "Hf4PdAl", "space_group": "I422", "property": "optical response and colour of a metal", "method": {"name": "r²SCAN", "program": "dft", "known_error": "In our tests on 21 metals, its reflectance near 633 nm missed the measured one by 4 percentage points in the median, but by 19 to 28 in copper, TiN and AuAl₂, and in an earlier test by 38 in VN."}, "notes": ["The spectrum is that of independent particles, without local fields or spin–orbit coupling. The free electrons' damping isn't calculated, but taken as 0.1 eV. The transitions between bands are smeared by 0.1 eV, and their lifetimes, which would smooth peaks and dips, are left out.", "A reflectance is a flat surface's at normal incidence, and the colour is that of its mirror reflection in daylight. They and ε are means over polarisations. The film is free-standing and has that mean ε, and the sunlight is AM1.5G. The sphere is far smaller than the wavelength, and a value for a range is a mean over photon energy.", "The lowest plasmon is taken as the first energy at which ε₁ rises through zero with an ε₂ under 2, or under 5 if that zero is sharp. The strongest peak of energy loss can lie far higher."], "values": {"unscreened_plasma_energy_of_free_electrons_eV": 2.61, "least_unscreened_plasma_energy_over_polarisations_eV": 2.06, "polarisation_of_plasmon_and_onset": "along c", "lowest_plasmon_eV": 7.2, "interband_onset_eV": null, "reflectance_percent": {"450 nm": 49, "550 nm": 56, "633 nm": 60, "650 nm": 62}, "permittivity_at_633_nm": {"ε1": -8.6, "ε2": 18}, "interband_ε2": {"0.5 eV": 99, "0.75 eV": 83, "1 eV": 52, "1.25 eV": 36, "1.5 eV": 30, "2 eV": 17, "3 eV": 13, "5 eV": 6.6}, "plasmonic_quality_−ε1/ε2_at_633_nm": 0.49, "colour_CIELAB": {"L*": 80, "a*": 1, "b*": 6, "C*": 6}, "sunlight_absorbed_by_an_opaque_piece_percent": 37, "daylight_through_a_10_nm_film_percent": 29, "width_of_hyperbolic_range_eV": 0.0, "absorption_of_a_small_sphere_in_water_um2_per_um3": {"400 to 700 nm": 18, "700 to 1350 nm": 4.4}, "mean_interband_ε2_from_800_to_2500_nm": 56}, "structure": {"cell": {"a": 6.773, "c": 5.176}, "sites": [["Hf", "8j", 0.3462, 0.8462, 0.25], ["Pd", "2a", 0, 0, 0], ["Al", "2b", 0, 0, 0.5]], "relaxed_in": "r²SCAN", "starting_structure": "a calculated one from the Alexandria database"}, "ground_state": {"method": "r²SCAN", "program": "dft", "energy_above_hull_meV_per_atom": 67, "magnetic_order": "none"}, "notes_on_the_results": {"notes": ["The free electrons' plasma energy is 2.61 eV (2.1 across c and 3.5 along c). The plasmon is given for light polarised along c, where the crystal conducts best. That polarisation's ε₁ first rises through zero at 4.80 eV, but with an ε₂ of 5.4 that is too damped to count as a plasmon. The lowest zero that is sharp, or has little loss, is the plasmon at 7.20 eV. By axis, the lowest plasmons are: none under 8 eV (a zero at 0.10 eV is too damped) across c and 7.20 eV (a zero at 4.80 eV is too damped) along c.", "For light polarised along c, the ε₂ of the transitions between bands is already over 1 at 0.3 eV, the lowest energy that is looked at, so no onset is given. A clear window, in which it stays under 1 just above the plasmon, is looked for only where the plasmon lies under 5 eV.", "At 633 nm, by axis, ε is −3.7 + 15i across c and −18 + 24i along c. Depending on the polarisation, it reflects 54% across c and 73% along c, a contrast of 19 points.", "The absorption of a small sphere of it in water has no strong, clear peak between 0.5 and 5 eV, but rises to 60 μm² per μm³ by 5 eV. The sphere's plasmon needs ε₁ near −3.5 and a small ε₂.", "From 4.08 eV to 4.79 eV, ε₁ is negative for one polarisation and positive for another, and that is the widest of several such stretches. But to count as hyperbolic it has to be larger in size than ε₂ in both, and no such range is 0.05 eV wide. Within that stretch it comes nearest at 4.40 eV, where ε is 1.1 + 7.6i across c and −2.8 + 5.9i along c."]}, "run_times": {"this_property": ["r²SCAN single point with independent-particle optics (6 atoms, 500 k-points, 250-point k-mesh for the optics, 124 bands, k·p interpolation between the k-points): 84 s on 4 vCPUs (Intel Xeon)."]}}